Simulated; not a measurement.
{"formula": "MnPO4", "space_group": "P-1", "property": "magnetocrystalline anisotropy and orbital moments", "method": {"name": "r²SCAN with spin–orbit coupling, in the projected form, by second variation", "program": "dft", "known_error": "Our tests hardly cover such a crystal, and so don't give its error. r²SCAN has no unique form for spins that can tilt. On 60 random magnets with small cells, in the DFT code but with older PAW data and coarser k-meshes, the spin–orbit part in its multicollinear form, which we trust less, differed from the projected form's by a median of 21%, and had the other sign for 6. In the projected form, second variation came within 10% of self-consistent runs for 56 of the 58 of those that had both."}, "notes": ["None of the insulators with first-row d³ or high-spin d⁵ ions that we set against measurement had a measured anisotropy over 0.3 meV per magnetic atom. Where the calculated one was larger, PBE and r²SCAN have differed by as much as a factor of two or three.", "The anisotropy is for 0 K, and includes the dipolar energy. We haven't tested the orbital moments against measurements.", "An element's sites are numbered as they come in the structure.", "The remaining notes are on the crystal's structure and ground state.", "In our tests on oxides, the gap in r²SCAN with a U missed measured ones by 0.5 eV on average, and was about as often too wide as too narrow.", "r²SCAN+U can choose the wrong magnetic order, or give one to a crystal that really has none."], "caution": "Some of these results are doubtful; see the notes after them.", "values": {"anisotropy_constant_MJ_per_m3": 1.23, "anisotropy_energy_meV_per_magnetic_atom": 0.57, "easy_axis": "[1 0.68 −0.28]", "hard_axis": "[−0.82 1 −0.19]", "direction_is_clear_of_the_known_error": null, "orbital_moments_μB": {"spins along [1 0.68 −0.28]": {"Mn": -0.024, "O4": 0.002}, "spins along [0.07 0.15 1]": {"Mn": -0.007, "O4": 0.001}}}, "structure": {"cell": {"a": 5.018, "b": 5.111, "c": 6.147, "alpha": 79.04, "beta": 88.83, "gamma": 73.01}, "sites": [["Mn", "2i", 0.133, 0.2671, 0.2028], ["P", "2i", 0.2895, 0.1432, 0.715], ["O", "2i", 0.1225, 0.3483, 0.8686], ["O", "2i", 0.1963, 0.8851, 0.7489], ["O", "2i", 0.2468, 0.3115, 0.4784], ["O", "2i", 0.4005, 0.9249, 0.2124]], "relaxed_in": "r²SCAN+U (U = 1.7 eV on Mn)", "starting_structure": "a calculated one from the Alexandria database"}, "ground_state": {"method": "r²SCAN+U", "program": "dft", "energy_above_hull_meV_per_atom": 40, "magnetic_order": "antiferromagnetic"}, "notes_on_the_results": {"notes": ["In the calculated order, spins are opposed in all of the Mn–Mn pairs at 3.11 Å and in all at 4.51 Å. The real crystal's pattern can be another.", "These values may be far off, even in sign, since it is an insulator whose Mn has 4 of one spin's d orbitals, and none of the other's, over 80% full.", "Spin–orbit coupling is added to the collinear state by second variation. In r²SCAN the spin moments within atomic spheres are Mn ±3.21, O2 ±0.06 μB. This calculation leaves out the U, so its moments and gap differ from the ground state's. Without spin–orbit coupling, and on a rough k-mesh, the gap is about 1.3 eV.", "The easiest direction comes out as [1 0.68 −0.28]. Spins along [0.07 0.15 1] cost 0.57 meV per magnetic atom more, and along [−0.82 1 −0.19], the hardest, 0.70. The barrier between the first two is K = 1.23 MJ/m³.", "In meV per magnetic atom, the energy along [0.07 0.15 1] less that along [1 0.68 −0.28] is made of +0.54 from spin–orbit coupling in second variation and +0.03 from the dipolar fields between the atoms (without a sample's shape). Half the change in each element's spin–orbit energy is Mn +0.56, P +0.00, O −0.02. That splits what two elements cause together equally between them, and would add up to the first part if second order were exact.", "Orbital moments are means over a site's atoms, projected on orthogonalised (Löwdin) atomic orbitals, in second variation, and positive where parallel to the atom's spin.", "The dipolar part is summed over the spin density of the run without spin–orbit coupling. It leaves out each atom's field on itself, taking an atom to be all the points that lie nearest to it. With touching spheres as the atoms, it would be +0.05 meV per magnetic atom, in place of +0.03.", "In its projected form, r²SCAN sees the spin density only along the direction that is being tested, so a tilt of the spins away from that direction has no exchange field.", "The finest k-mesh has 600 points, with a smearing of 0.05 eV. The directions are compared by their free energies at that smearing. The PAW data and the cutoff, of 594 eV, are the defaults of the DFT code.", "The remaining notes are on the crystal's structure and ground state.", "The crystal lies 40 meV per atom above another structure of this formula, one built by analogy with a form of MnAsO₄, in space group P2_1/c."]}, "run_times": {"this_property": ["r²SCAN single point (12 atoms, 75 k-points, spin-polarised): 25 s on 4 vCPUs (Intel Xeon).", "NumPy and SciPy, dipolar sum over the spin density: 7 s on 4 vCPUs (Intel Xeon).", "r²SCAN single point with force-theorem magnetic anisotropy, continued from the converged state (12 atoms, 75 k-points, 600-point k-mesh for the non-self-consistent bands, spin-polarised): 5.0 min on 4 vCPUs (Intel Xeon).", "Together these used 22 vCPU-minutes."]}}